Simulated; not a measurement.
{"formula": "CaMgGa4", "space_group": "Immm", "property": "optical response and colour of a metal", "method": {"name": "r²SCAN", "program": "dft", "known_error": "In our tests on 21 metals, its reflectance near 633 nm missed the measured one by 4 percentage points in the median, but by 19 to 28 in copper, TiN and AuAl₂, and in an earlier test by 38 in VN."}, "notes": ["The spectrum is that of independent particles, without local fields or spin–orbit coupling. The free electrons' damping isn't calculated, but taken as 0.1 eV. The transitions between bands are smeared by 0.1 eV, and their lifetimes, which would smooth peaks and dips, are left out.", "A reflectance is a flat surface's at normal incidence, and the colour is that of its mirror reflection in daylight. They and ε are means over polarisations. The film is free-standing and has that mean ε, and the sunlight is AM1.5G. The sphere is far smaller than the wavelength, and a value for a range is a mean over photon energy.", "The lowest plasmon is taken as the first energy at which ε₁ rises through zero with an ε₂ under 2, or under 5 if that zero is sharp. The strongest peak of energy loss can lie far higher. Over 8 eV ε₁ often grazes zero, so the plasmon can be many eV wide, and another zero could have counted. Its energy hasn't been tested against measurement."], "values": {"unscreened_plasma_energy_of_free_electrons_eV": 4.57, "least_unscreened_plasma_energy_over_polarisations_eV": 4.12, "polarisation_of_plasmon_and_onset": "along c", "lowest_plasmon_eV": 13.35, "interband_onset_eV": null, "reflectance_percent": {"450 nm": 69, "550 nm": 67, "633 nm": 63, "650 nm": 62}, "permittivity_at_633_nm": {"ε1": 6.3, "ε2": 46}, "interband_ε2": {"0.5 eV": 20, "0.75 eV": 13, "1 eV": 26, "1.25 eV": 28, "1.5 eV": 32, "2 eV": 46, "3 eV": 20, "5 eV": 4.4}, "colour_CIELAB": {"L*": 85, "a*": -1, "b*": -2, "C*": 3}, "sunlight_absorbed_by_an_opaque_piece_percent": 38, "daylight_through_a_10_nm_film_percent": 9, "width_of_hyperbolic_range_eV": 0.0, "absorption_of_a_small_sphere_in_water_um2_per_um3": {"400 to 700 nm": 7.5, "700 to 1350 nm": 3.5}, "mean_interband_ε2_from_800_to_2500_nm": 23}, "structure": {"cell": {"a": 4.28, "b": 7.019, "c": 7.933}, "sites": [["Ca", "2a", 0, 0, 0], ["Mg", "2d", 0.5, 0, 0.5], ["Ga", "8l", 0, 0.198, 0.3353]], "relaxed_in": "r²SCAN", "starting_structure": "a calculated one from the Alexandria database"}, "ground_state": {"method": "r²SCAN", "program": "dft", "energy_above_hull_meV_per_atom": 35, "magnetic_order": "none"}, "notes_on_the_results": {"notes": ["The free electrons' plasma energy is 4.57 eV (4.6 along a, 4.1 along b and 5.0 along c). The plasmon is given for light polarised along c, where the crystal conducts best. That polarisation's ε₁ first rises through zero at 0.74 eV, but with an ε₂ of 17 that is too damped to count as a plasmon. The lowest zero that is sharp, or has little loss, is the plasmon at 13.35 eV.", "Up to 8 eV, the mean ε₂ of the transitions between bands has a local peak of 46 at 2.0 eV. For light polarised along c, the ε₂ of the transitions between bands is already over 1 at 0.3 eV, the lowest energy that is looked at, so no onset is given. A clear window, in which it stays under 1 just above the plasmon, is looked for only where the plasmon lies under 5 eV.", "At 633 nm, by axis, ε is 18 + 38i along a, 5.3 + 29i along b and −4.8 + 71i along c. Depending on the polarisation, it reflects 59% along a, 57% along b and 72% along c, a contrast of 16 points by the unrounded values.", "Between 0.5 and 5 eV, a small sphere of it in water absorbs with its most prominent peak at 0.72 eV, where its cross-section for each volume is 4.0 μm² per μm³ and ε is 1.7 + 13i for the polarisation that absorbs most. By 5 eV that cross-section has risen further, to 90. The sphere's plasmon needs ε₁ near −3.5 and a small ε₂.", "From 1.92 eV to 2.37 eV, ε₁ is negative for one polarisation and positive for another, and that is the widest of several such stretches. But to count as hyperbolic it has to be larger in size than ε₂ in both, and no such range is 0.05 eV wide. Within that stretch it comes nearest at 2.06 eV, where ε is 11 + 43i along a, 6.0 + 28i along b and −16 + 66i along c.", "The remaining notes are on the crystal's structure and ground state.", "The crystal lies 35 meV per atom above another structure of this formula, one from OQMD in space group P-6m2."]}, "run_times": {"this_property": ["r²SCAN single point with independent-particle optics (6 atoms, 540 k-points, 270-point k-mesh for the optics, 77 bands, k·p interpolation between the k-points): 81 s on 4 vCPUs (AMD EPYC)."]}}